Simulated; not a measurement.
{"property": "core-level binding energies and their shifts (XPS)", "surface": "α-cristobalite SiO₂(101) with 4.9 single silanols per nm²", "species": "C2F4 (tetrafluoroethylene), after a reaction on the surface. It has become C2HF4O (with OH from the slab, bonded to the surface's Si). Within the slab 1 Si–O bond opened.", "structure_from": "r²SCAN+rVV10 in our DFT code relaxed it, after a search with a learned potential. That search was for the whole adsorbate and met this product on the way, so other products may lie lower, and the barrier to it wasn't calculated. In that functional it lies at -0.84 eV from the clean slab and the free adsorbate.", "series": ["Core levels of the products of the adsorption of the fluorocarbons on α-cristobalite SiO₂(101) with 4.9 single silanols per nm², changing the carbon frame", "Core levels of the products of the adsorption of C2F4 on the metals, nitrides and oxides that meet in selective deposition, changing the surface"], "slab": "The slab was cut from the bulk crystal, with two sheets of tetrahedra. Its lowest layers are held at the bulk's places, and their cut bonds are capped with H. Its top was annealed with the learned potential PET-MAD-S 1.6, and r²SCAN+rVV10 then chose among several forms. Here its cell has 64 O, 32 Si, 16 H, 4 F and 2 C in all, on 1.63 nm², which makes 0.61 of the added species per nm².", "definition": "A binding energy is the energy that takes one electron out of that atom's core shell, with the other electrons relaxed and the nuclei held, as in the main line of an X-ray photoelectron spectrum (XPS). It counts from the clean face's vacuum level, with the substrate's own lines held where they are on the clean face, as spectra are aligned in practice. A measured spectrum counts from the sample's Fermi level, and so lies several eV lower, so it's the distances between the lines here, the substrate's included, that compare with one. A shift is this line less the other, so that a positive one is a higher binding energy. Its initial-state part is the change in the depth of the shell's Kohn–Sham level without a hole, and its final-state part is the rest, which is negative where the hole is better screened. Satellites, multiplets and vibrations are left out.", "method": "Plane-wave PAW DFT in VASP 6.6.1, in r²SCAN, HSE06 and PBEsol, all on that one structure, with a cutoff of 450 eV, real-space projectors, Gaussian smearing of 0.05 eV, the Γ point, and the Coulomb kernel cut off across the vacuum. The PAW files are O, Si_GW, H, F and C. Each energy is the difference of two self-consistent total energies, with and without the hole (ΔSCF). The hole is spherical and has no spin, and the rest of the core is frozen. The runs have no spin. The electron leaves the slab. Our own classical correction turns the thin slab, with a hole in every cell, into a thick solid with one hole. It treats the hole as a charge in a layered dielectric (after Komsa and Pasquarello, Phys. Rev. Lett. 110, 095505, 2013), whose permittivity is the slab's own answer to a field in r²SCAN. With a hole the bands' fillings are held, with few or no empty bands, so VASP's warnings of too few bands and of their order are expected. The energy is minimised until a step gains under 3 meV, or for at most 16 steps (twice, if those still gain over 30), in PBEsol from the ground state's orbitals, and then in each other functional from the last one's. That aims at the state which grows out of the ground state, though where the hole pulls an empty level down, electrons can drift into it. Charges are Bader's, from critic2, and count the hole's own. They're only a rough guide to a shift, since a hole makes its atom's basin swell, and the border between two atoms of one element moves easily. So a species' gain of Bader electrons overstates what the hole draws from the slab, most of all where its atom is bonded to the surface. A bond here is a distance within about 0.4 Å of the sum of two covalent radii.", "scale": "The calculation gives only differences, so each functional is made to match one measured line of each element, which no shift depends on: C 1s at 290.84 eV in CH4 gas (as given by Wang and Chong, 2025); F 1s at 694.31 eV in HF gas (as given by Beach, 1985); Si 2p3/2 at 107.1 eV in SiH4 gas (our estimate from the 107.3 eV that Ozaki et al., 2016 give for Si 2p, which we take for the doublet's centre); O 1s at 539.9 eV in H2O gas (as given by Ozaki et al., 2016).", "known_errors": "Our lab check was on OH, water and small molecules on oxides, half of them on TiO₂. r²SCAN missed 14 measured shifts between two lines of one element in one sample by 0.30 eV on average, or 11% of their mean size (HSE06 by 0.31 eV and PBEsol by 0.29 eV), and by 1.1 at most, and had the right sign in 14 of the 14 of 0.2 eV or more. It missed 4 distances between lines of unlike elements by 0.34 eV on average, or 0.16% (HSE06 by 0.26 eV and PBEsol by 0.53 eV), and by 0.5 at most. That met our own marks. It had no case like this one, with such a species on this sort of substrate, so these values' errors may be larger. On the molecules by which we chose the PAW files, r²SCAN's shifts differed on average from those of all-electron PySCF, whose whole core relaxes, by 0.05 eV for C (1%; 10 molecules; 0.03 eV in the final-state part alone), 0.03 eV for F (3%; 8 molecules; 0.01 eV in the final-state part alone), 0.18 eV for Si (7%; 6 molecules; 0.11 eV in the final-state part alone) and 0.03 eV for O (2%; 8 molecules; 0.05 eV in the final-state part alone). In tests on a few insulators and semiconductors, a line moved by 0.03 eV on average and 0.16 at most with the holes twice as far apart, at the same coverage (21 holes, in PBEsol); by 0.03 eV on average and 0.10 at most with a thicker slab (9 holes, in PBEsol); by 0.01 eV on average and 0.08 at most with a finer k-mesh (15 holes, in PBEsol); by 0.03 eV on average and 0.13 at most with a cutoff of 600 eV and exact projectors (9 holes, in r²SCAN). Between our thin slabs of one compound, the distance of the substrate's own lines from each other varies by up to about 0.4 eV (0.7 in SrTiO₃). No shift of a surface species from a free molecule was checked against measurements, and such a one also has the error of the face's vacuum level. The lines are for this coverage, and include the field of the species in the other cells. In three PBEsol tests outside metals, a quarter of the coverage moved a line by 0.14 to 0.37 eV, or 14 to 27% of the species' change to the vacuum level. A line also depends on its structure: bonds 0.02 Å shorter moved one molecule's Hf 4f by 0.22 eV.", "substrate": {"about": "Its own lines are of a hole on one atom near the clean slab's middle, which is only 4 Å under its outermost atoms, moved by their initial-state shifts to the mean of that element's atoms there.", "binding_energy_eV": {"Si 2p3/2": {"r²SCAN": 108.64, "HSE06": 108.69, "PBEsol": 108.4}, "O 1s": {"r²SCAN": 537.97, "HSE06": 537.95, "PBEsol": 537.94}}, "electronic_permittivity_in_the_slab's_middle_in_r²SCAN": 2.2, "change_of_the_vacuum_level_from_the_clean_face's_in_r²SCAN_eV": 0.29}, "lines": [{"line": "C 1s", "atom": "C1", "which_is": "C in C2F4, bonded to 2 F and C, and to Si of the surface", "atoms_like_it_with_itself": 1, "bond_lengths_ang": {"F": [1.37, 1.38], "C": [1.53], "surface Si": [1.93]}, "height_over_the_clean_face's_outermost_heavy_atom_ang": 0.2, "binding_energy_eV": {"r²SCAN": 294.8, "HSE06": 295.02, "PBEsol": 294.73}, "shifts": [{"from": "free C2F4's C bonded to 2 F and C", "eV": {"r²SCAN": -1.56, "HSE06": -1.49, "PBEsol": -1.52}, "initial-state_part_in_r²SCAN_eV": -0.38, "final-state_part_in_r²SCAN_eV": -1.18}], "in_r²SCAN": {"bader_charge_without_and_with_the_hole_e": [0.6, 0.05], "species'_gain_of_bader_electrons_with_the_hole": 0.29, "correction_for_the_hole's_images_already_included_eV": 2.06}}, {"line": "F 1s", "atom": "F2", "which_is": "F in C2F4, bonded to C", "atoms_like_it_with_itself": 4, "bond_lengths_ang": {"C": [1.37]}, "height_over_the_clean_face's_outermost_heavy_atom_ang": 0.6, "binding_energy_eV": {"r²SCAN": 692.69, "HSE06": 692.7, "PBEsol": 692.65}, "shifts": [{"from": "free C2F4's F bonded to C", "eV": {"r²SCAN": -2.2, "HSE06": -2.21, "PBEsol": -2.22}, "initial-state_part_in_r²SCAN_eV": -0.94, "final-state_part_in_r²SCAN_eV": -1.26}], "in_r²SCAN": {"bader_charge_without_and_with_the_hole_e": [-0.65, 0.07], "species'_gain_of_bader_electrons_with_the_hole": 0.21, "range_of_the_like_atoms'_initial-state_shifts_from_this_one_eV": [-0.07, 0.26], "correction_for_the_hole's_images_already_included_eV": 2.1}}, {"line": "C 1s", "atom": "C3", "which_is": "C in C2F4, bonded to 2 F and C, and to O of the surface", "atoms_like_it_with_itself": 1, "bond_lengths_ang": {"F": [1.35, 1.37], "C": [1.53], "surface O": [1.36]}, "height_over_the_clean_face's_outermost_heavy_atom_ang": 1.2, "binding_energy_eV": {"r²SCAN": 296.99, "HSE06": 297.23, "PBEsol": 296.8}, "shifts": [{"from": "free C2F4's C bonded to 2 F and C", "eV": {"r²SCAN": 0.62, "HSE06": 0.72, "PBEsol": 0.55}, "initial-state_part_in_r²SCAN_eV": 1.33, "final-state_part_in_r²SCAN_eV": -0.71}], "in_r²SCAN": {"bader_charge_without_and_with_the_hole_e": [1.82, 0.75], "species'_gain_of_bader_electrons_with_the_hole": 0.73, "correction_for_the_hole's_images_already_included_eV": 2.15}}, {"line": "Si 2p3/2", "atom": "Si4", "which_is": "surface Si bonded to 3 O, and to C of the species", "atoms_like_it_with_itself": 1, "bond_lengths_ang": {"O": [1.61, 1.61, 1.61], "species C": [1.93]}, "height_over_the_clean_face's_outermost_heavy_atom_ang": -1.7, "binding_energy_eV": {"r²SCAN": 108.42, "HSE06": 108.52, "PBEsol": 108.19}, "shifts": [{"from": "the substrate's own line", "eV": {"r²SCAN": -0.22, "HSE06": -0.17, "PBEsol": -0.21}, "initial-state_part_in_r²SCAN_eV": -0.04, "final-state_part_in_r²SCAN_eV": -0.18}], "in_r²SCAN": {"bader_charge_without_and_with_the_hole_e": [3.13, 3.03], "correction_for_the_hole's_images_already_included_eV": 1.94}}, {"line": "O 1s", "atom": "O5", "which_is": "surface O bonded to H, and to C of the species", "atoms_like_it_with_itself": 1, "bond_lengths_ang": {"H": [0.99], "species C": [1.36]}, "hydrogen_bonds": ["donated to O, 1.67 Å from the H", "accepted from O, 2.02 Å from the H"], "height_over_the_clean_face's_outermost_heavy_atom_ang": 0.8, "binding_energy_eV": {"r²SCAN": 539.35, "HSE06": 539.38, "PBEsol": 539.29}, "shifts": [{"from": "the substrate's own line", "eV": {"r²SCAN": 1.38, "HSE06": 1.43, "PBEsol": 1.35}, "initial-state_part_in_r²SCAN_eV": 0.82, "final-state_part_in_r²SCAN_eV": 0.56}], "in_r²SCAN": {"bader_charge_without_and_with_the_hole_e": [-1.26, -0.73], "correction_for_the_hole's_images_already_included_eV": 2.14}}], "agreement_of_the_functionals": {"shifts_whose_sign_they_agree_on": 5, "shifts_whose_sign_they_disagree_on": 0, "their_mean_span": "0.08 eV, or 7% of the shifts' mean size"}, "clean_face's_top_atoms'_binding_energies_in_r²SCAN_eV": ["O bonded to H and Si, 0.3 Å deep: 538.52", "Si bonded to 4 O, 1.4 Å deep: 108.74", "O bonded to 2 Si, 1.3 Å deep: 538.13", "Si bonded to 4 O, 1.8 Å deep: 108.64", "O bonded to 2 Si, 1.9 Å deep: 538.04", "Si bonded to 4 O, 2.3 Å deep: 108.73", "O bonded to 2 Si, 2.9 Å deep: 537.98", "Si bonded to 4 O, 2.9 Å deep: 108.63"], "structure": {"about": "In Å, with z along the outward normal. The atoms with lines are numbered, and the rest of the species and the slab's nearest atoms follow.", "cell_ang": [[12.857, 0.0, 0.0], [-2.052, 12.692, 0.0], [0.0, 0.0, 21.0]], "atoms": ["C1 0.00 0.00 0.00", "F2 -0.63 -1.13 0.45", "C3 1.12 0.33 0.98", "Si4 0.37 -0.33 -1.87", "O5 1.72 1.51 0.68", "F -0.91 1.03 0.12", "F 0.63 0.36 2.24", "F 2.03 -0.70 0.95", "H 2.68 1.34 0.51", "O 1.04 0.90 -2.66", "O -1.09 -0.71 -2.44", "O 1.30 -1.64 -1.99", "H 0.77 3.24 0.26", "H 4.20 -0.14 0.00", "O 4.15 0.82 -0.09", "H -2.03 3.45 -0.13", "O -2.36 1.52 -2.19", "O 0.23 3.97 -0.08", "Si -2.56 -0.04 -2.52", "Si 1.20 -3.20 -2.42", "O 3.10 2.37 -1.93", "Si 1.84 2.28 -2.94", "O -2.92 3.51 -0.49", "O 4.43 -2.70 -0.48", "Si 4.40 1.47 -1.57", "O -3.56 -0.78 -1.48", "O 0.17 -4.00 -1.47"]}, "run_times": ["the ground state of a slab in VASP, in PBEsol and then r²SCAN and then HSE06, with its answer to a field (118 atoms): 2,097 s on 16 vCPUs (Intel Xeon).", "a core hole of a slab in VASP, in PBEsol and then r²SCAN and then HSE06, 5 runs (118 atoms): 607 to 1,452 s each on 16 vCPUs (AMD EPYC, Intel Xeon)."]}